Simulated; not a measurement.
{"formula": "Bi6ZnO4(AsO4)4", "space_group": "P1", "property": "orbital make-up of the electronic states", "method": {"name": "r²SCAN, with Löwdin's projections of the states", "program": "our DFT code", "known_error": "In our tests on 61 crystals, our DFT code and VASP agreed within 0.05 eV on a centre and 1 point on a share nine times in ten, but another choice of orbitals often changes a share by 10 to 60% of itself, and typically moves a centre by 0.1 eV, or by 0.3 for an early metal's d and 0.7 for a metal's p."}, "notes": ["Our DFT code projects the states on free atoms' orbitals, made orthogonal by Löwdin's method, and our own script averages over energy, so counts and shares are approximate.", "A shell's centre is the mean energy of the middle 80% of its filled states, over all its element's atoms, and its marks are the means around their 10% and 90% points. Its count includes its share of the bonds, so a formally empty shell has one too.", "What a shell has below the lowest energy that is counted, as in the 2s bands of N, O and F, is left out, so its count can be short.", "In our tests against measurement (in arXiv:1505.05245 and arXiv:2007.11150), r²SCAN put the d states of Zn and Cd 1.6 to 3.2 eV too high.", "Energies are from the valence-band top, and states are counted down to −12 eV, or −17 for Bi 6s, Zn 3d and As 4s. A shell may have gaps between its marks, so its centre is a mean and needn't be a level. Weight in a distant band can pull a mark far out, and the centre too.", "The shares of the highest filled and the lowest empty state are means over any states that are degenerate with them. Those within 0.3 eV can differ, since a flatter band nearby can outweigh that state.", "The rest of the states lies in shells that aren't named, such as most elements' outer s, or in no orbital, as between the atoms. Most metals' empty p shells aren't projected on, so their neighbours' counts and shares take in part of that weight.", "These states are calculated without spin–orbit coupling, which would split Bi 6p.", "The remaining notes are on the crystal's structure and ground state.", "With spin–orbit coupling a gap in r²SCAN is usually too narrow, so it needn't be nearer the real one than the gap without."], "caution": "The crystal's structure or ground state is in some doubt; see the notes after the results.", "values": {"filled_shells": {"Bi 6s": {"electrons_per_atom": 1.8, "centre_eV": -7.81, "lower_mark_eV": -10.0, "upper_mark_eV": -0.7}, "Bi 6p": {"electrons_per_atom": 1.3, "centre_eV": -3.43, "lower_mark_eV": -6.0, "upper_mark_eV": -1.1}, "Zn 3d": {"electrons_per_atom": 9.9, "centre_eV": -4.58, "lower_mark_eV": -5.6, "upper_mark_eV": -2.8}, "As 4s": {"electrons_per_atom": 0.5, "centre_eV": -8.45, "lower_mark_eV": -9.9, "upper_mark_eV": -6.6}, "As 4p": {"electrons_per_atom": 1.2, "centre_eV": -4.75, "lower_mark_eV": -5.9, "upper_mark_eV": -2.7}, "O 2p": {"electrons_per_atom": 5.0, "centre_eV": -2.5, "lower_mark_eV": -6.2, "upper_mark_eV": -0.7}}, "shares_within_0.3_eV_of_the_valence_band_top_percent": {"O 2p": 77, "Bi 6s": 15, "Bi 6p": 5, "As 4p": 1, "the rest": 2}, "shares_within_0.3_eV_of_the_conduction_band_bottom_percent": {"Bi 6p": 53, "O 2p": 16, "As 4s": 8, "As 4p": 2, "Bi 6s": 2, "the rest": 19}, "shares_of_the_highest_filled_state_percent": {"O 2p": 77, "Bi 6s": 15, "Bi 6p": 5, "the rest": 1}, "shares_of_the_lowest_empty_state_percent": {"Bi 6p": 54, "O 2p": 15, "As 4s": 9, "As 4p": 2, "Bi 6s": 1, "the rest": 20}}, "structure": {"cell": {"a": 7.033, "b": 7.654, "c": 9.458, "alpha": 105.22, "beta": 95.47, "gamma": 112.55}, "sites": [["Bi", "1a", 0, 0, 0], ["Bi", "1a", 0.0526, 0.6395, 0.5483], ["Bi", "1a", 0.2096, 0.0744, 0.398], ["Bi", "1a", 0.6036, 0.4841, 0.7426], ["Bi", "1a", 0.7486, 0.9145, 0.5849], ["Bi", "1a", 0.8397, 0.5704, 0.1494], ["Zn", "1a", 0.4851, 0.773, 0.0287], ["As", "1a", 0.0661, 0.388, 0.8334], ["As", "1a", 0.3436, 0.5266, 0.2883], ["As", "1a", 0.4529, 0.0377, 0.8358], ["As", "1a", 0.7295, 0.1553, 0.3218], ["O", "1a", 0.0303, 0.4311, 0.0099], ["O", "1a", 0.0645, 0.1613, 0.7637], ["O", "1a", 0.0643, 0.8802, 0.178], ["O", "1a", 0.1521, 0.6085, 0.3086], ["O", "1a", 0.2429, 0.2725, 0.2249], ["O", "1a", 0.2991, 0.9369, 0.9483], ["O", "1a", 0.307, 0.5623, 0.8344], ["O", "1a", 0.3254, 0.9602, 0.6536], ["O", "1a", 0.4754, 0.5977, 0.4685], ["O", "1a", 0.5006, 0.6262, 0.1783], ["O", "1a", 0.5146, 0.0113, 0.3692], ["O", "1a", 0.5555, 0.2901, 0.9034], ["O", "1a", 0.6402, 0.9492, 0.828], ["O", "1a", 0.7209, 0.0442, 0.1381], ["O", "1a", 0.7404, 0.6885, 0.9597], ["O", "1a", 0.7473, 0.3899, 0.3567], ["O", "1a", 0.8511, 0.7379, 0.6917], ["O", "1a", 0.874, 0.3988, 0.7169], ["O", "1a", 0.947, 0.1773, 0.4329], ["O", "1a", 0.9511, 0.8129, 0.4363]], "relaxed_in": "r²SCAN", "starting_structure": "a guess, made by putting other elements into another crystal's structure, and relaxing or resizing it with learned potentials"}, "ground_state": {"method": "r²SCAN", "program": "our DFT code", "energy_above_hull_meV_per_atom": 0, "magnetic_order": "none"}, "notes_on_the_results": {"notes": ["The remaining notes are on the crystal's structure and ground state.", "The ground state's band edges weren't searched for again with spin–orbit coupling, so its gap with that may be too wide.", "Without spin–orbit coupling, a wide gap in r²SCAN of an oxide of Bi is typically within about 10% of the measured edge of absorption."]}, "run_times": {"this_property": ["Our DFT code, r²SCAN single point with density of states (31 atoms, 48 k-points, 567-point k-mesh for the density of states): 5.1 min on 16 vCPUs (AMD EPYC)."]}}